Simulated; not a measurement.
{"formula": "Y2GeTe4", "space_group": "C2/m", "property": "band gap under pressure", "method": {"name": "r²SCAN+rVV10, from cells of slightly less and more volume with the shape and atoms relaxed, at 0 K", "program": "dft", "known_error": "In our tests of r²SCAN on nine mostly stiff crystals without moments, the gap's dE/d ln V was on average 1.0 eV from the measured one and its dE/dP 7 meV per GPa, though a soft crystal's error per GPa can be many times that."}, "notes": ["The slopes leave out spin–orbit coupling, which can change them.", "The remaining notes are on the crystal's structure and ground state.", "Without spin–orbit coupling, a narrow gap in r²SCAN+rVV10 of a compound of Sb, Te, Hg or Tl can be too wide as well as too narrow.", "With spin–orbit coupling a gap in r²SCAN+rVV10 is usually too narrow, so it needn't be nearer the real one than the gap without."], "structure": {"cell": {"a": 15.7, "b": 4.319, "c": 7.574, "beta": 117.35}, "sites": [["Y", "4i", 0.2629, 0, 0.2776], ["Ge", "2a", 0, 0, 0], ["Te", "4i", 0.1155, 0, 0.4425], ["Te", "4i", 0.371, 0, 0.0257]], "relaxed_in": "r²SCAN+rVV10", "starting_structure": "a calculated one from the Alexandria database"}, "values": {"gap_slope_with_pressure_meV_per_GPa": -60.0, "gap_slope_with_log_volume_eV": 2.28, "least_direct_gap_slope_with_log_volume_eV": 2.6, "hydrostatic_bulk_modulus_GPa": 38.0}, "ground_state": {"method": "r²SCAN+rVV10", "program": "dft", "energy_above_hull_meV_per_atom": 72, "band_gap_eV": 0.96, "band_gap_with_spin_orbit_eV": 0.86, "magnetic_order": "none"}, "notes_on_the_results": {"notes": ["With 2% less and more volume (steps of 0.02 in ln V), and the shape and atoms relaxed, the pressure changes by +0.79 and −0.73 GPa, which is a bulk modulus of 38.0 GPa. Each 1% of volume changes a by 0.35%, b by 0.29% and c by 0.33%, and the angles too.", "The r²SCAN+rVV10 gap changes by −46 meV when squeezed and by +46 meV when stretched, so dE/d ln V is 2.28 eV and dE/dP is −60.0 meV per GPa.", "The least direct gap changes by −56 meV when squeezed and by +48 meV when stretched, so its dE/d ln V is 2.60 eV and its dE/dP is −68.5 meV per GPa."]}, "run_times": {"this_property": ["r²SCAN+rVV10 relaxation in a fixed cell, 9 runs (7 atoms, 200 k-points): from 8 s (1 step) to 16 s (5 steps) on 16 vCPUs (AMD EPYC), summing to 1.9 min.", "r²SCAN+rVV10 single point with band energies, 3 runs (7 atoms): from 12 s (48 k-points, bands at 37 k-points) to 15 s (48 k-points, bands at 46 k-points) on 4 vCPUs (AMD EPYC), summing to 42 s.", "Together these used 34 vCPU-minutes."]}}